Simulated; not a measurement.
{"material": "amorphous SiO₂/largely crystalline HfO₂ with an oxide layer of 50% Al and 50% Ca", "family": "dipole layers between amorphous silica and largely crystalline hafnia", "design": {"dopant": "Ca", "codopant": "Al", "share": 50}, "added_cations_1e14_per_cm2": {"Al": 3.63, "Ca": 3.63}, "method": "Learned potentials made this structure. NEP89 quenched the two films, and PET-MAD relaxed them, and then, with every mass set to 25 u, melted the middle of the stack at 5000 K, held it at 3200 K for 4.5 ps, cooled it to 1400 K in 9 ps and then to 100 K, and relaxed it. r²SCAN at 500 eV (PAW, Γ point, dipole correction) then relaxed it for up to 12 steps, towards 0.12 eV/Å. Atoms tagged 0 stayed where the potentials put them, and those tagged 2 moved as one body. The undoped stacks' and crystalline oxides' values were calculated beforehand in the DFT code, with the same PAW files. A threshold shift is the vacuum step of a blank, which is the same stack with a layer of HfO₂, less this stack's.", "check_against_measurements": "This method missed its check: for six elements, differences between mean shifts were 0.32 V off, where 0.25 was allowed and predicting no change gives 0.44. That supports a large change's direction, and not its size. The other quantities are unchecked. Measured with Al alone, in other stacks: +40 mV for each 10¹⁴/cm² (Suarez-Segovia et al., IEEE Electron Device Letters), and +0.12 V for 0.56 nm of its oxide (Zheng et al., IEEE Transactions on Electron Devices, 2022). No measured shift was compared for Ca.", "limits": "There is no silicon channel, gate metal or fixed charge, and the layer was put at the interface by hand. The potentials have no explicit long-range electrostatics. PET-MAD's energies favour large dipoles more than r²SCAN's do, so it probably exaggerates differences between layers. The slab's free faces can set its gap. The melt's height is fixed by an assumed volume for each oxide, which the added thickness mostly repeats.", "note": "This is one small glass. Its step scatters from glass to glass by 0.6 to 1.2 V, depending on the layer, so only the mean of many is a prediction. A state's shares are as the DFT code divides it among the atoms, and another division would give other shares.", "zero_of_the_shifts": "The blank only adds HfO₂ to HfO₂, which should shift nothing, yet its vacuum step lies 0.26 ± 0.05 V from that of the stack with no layer, for an unknown cause. So the zero of these shifts is unsure by about that much, and those from the blank were mostly more negative than the measured ones.", "threshold_shift_of_all_cells_V": {"mean": -0.407, "standard_error": 0.08, "cells": 128, "mean_from_the_stack_with_no_layer": -0.143}, "r2SCAN": {"vacuum_step_hafnia_less_silica_eV": -0.412, "slab_gap_eV": 4.291, "highest_filled_state_shares": {"Si": 0.0, "O": 0.95, "Hf": 0.04, "Ca": 0.0, "Al": 0.0}, "lowest_empty_state_shares": {"Si": 0.04, "O": 0.5, "Hf": 0.34, "Ca": 0.11, "Al": 0.01}, "threshold_shift_V": -0.854, "largest_force_left_eV_per_angstrom": 0.098, "dopants": {"Al": {"effective_coordination_number": 3.97, "oxygen_bond_angstrom": 1.766, "share_of_its_oxygens_on_Si": 0.5, "share_of_its_oxygens_on_Hf": 0.36}, "Ca": {"effective_coordination_number": 4.8, "oxygen_bond_angstrom": 2.319, "share_of_its_oxygens_on_Si": 0.47, "share_of_its_oxygens_on_Hf": 0.47}}, "Si_O_Si_bridges": 41, "oxygens_on_one_Si": 14, "O_O_bonds": 0}, "structure_from_the_learned_potentials": {"cell_angstrom": [10.5, 10.5, 29.0], "elements": "Si O Si O O O O O O Si O O Si O O O Si O O O Si O O O Si O O O O O Si O Si Si Si Si Si Si O O O O O Si Si O O O Si O O Si O Si Si O O Si O Si O O O O Si O O O O O Si O O O O Hf O O O O Hf O O Hf O Hf Hf O O O O O Hf O Hf O Hf O Hf Hf Hf O Hf O Hf O Hf O Hf O O Hf O O Hf O Hf O O O O O O Hf Hf Hf Hf O O O O Hf O O O O O O O O O Hf O O O Ca O Al O O Ca O Ca Ca Al O O Al O O O Al", "tags": "110101100111101110000000111110101111000111001001001010011001101110010001122221121222121211112112111212122211222112112211121112211222222211112212111111111111111111", "positions_angstrom": [[1.474, 5.323, 13.183], [1.534, 3.894, 12.451], [9.562, 9.841, 6.711], [8.465, 6.041, 15.254], [8.583, 8.67, 6.103], [4.426, 3.204, 14.224], [4.941, 5.685, 15.275], [3.155, 3.699, 8.266], [9.185, 4.072, 6.006], [5.646, 3.499, 11.734], [3.559, 0.43, 9.855], [1.676, 6.499, 12.096], [6.419, 8.184, 9.688], [2.905, 9.26, 7.998], [4.916, 8.681, 9.37], [6.549, 3.63, 10.378], [3.459, 9.356, 9.476], [1.441, 1.63, 7.702], [7.373, 2.01, 6.185], [2.531, 6.176, 7.716], [7.741, 3.559, 6.637], [5.068, 5.57, 7.996], [2.299, 7.861, 5.775], [6.284, 1.317, 8.457], [3.993, 1.166, 11.222], [1.403, 2.83, 10.042], [2.327, 8.728, 13.306], [6.482, 2.67, 12.841], [7.791, 10.473, 12.781], [8.574, 0.166, 7.728], [5.904, 9.926, 15.827], [7.752, 3.458, 8.293], [4.868, 6.2, 11.164], [7.054, 2.454, 9.392], [3.864, 4.443, 15.049], [6.959, 0.15, 11.439], [7.122, 0.737, 7.2], [2.515, 6.272, 6.098], [0.587, 4.054, 7.721], [5.337, 0.386, 11.724], [4.173, 7.316, 12.107], [3.726, 5.659, 10.109], [2.121, 0.061, 5.797], [1.067, 1.28, 6.133], [9.001, 6.111, 13.649], [4.037, 5.784, 5.621], [10.129, 0.573, 5.798], [2.51, 8.619, 10.583], [3.575, 5.255, 8.55], [0.416, 9.106, 7.222], [4.37, 2.723, 11.096], [7.108, 8.424, 6.802], [0.14, 5.669, 14.107], [5.492, 5.781, 6.435], [1.964, 9.177, 6.672], [7.138, 9.314, 10.564], [8.575, 4.921, 12.721], [1.657, 3.068, 8.438], [7.347, 8.009, 8.361], [1.409, 2.473, 11.643], [6.212, 6.788, 10.478], [6.373, 9.893, 6.642], [5.254, 4.993, 12.159], [2.589, 1.34, 12.078], [2.624, 7.846, 12.022], [0.985, 2.749, 5.424], [1.237, 5.369, 5.55], [7.663, 1.428, 10.575], [6.233, 7.219, 6.169], [6.572, 4.59, 6.109], [0.334, 4.105, 6.121], [8.783, 7.642, 13.238], [6.927, 8.881, 15.113], [2.389, 8.262, 21.756], [0.626, 3.328, 23.571], [4.138, 7.148, 22.043], [5.883, 5.741, 21.557], [3.289, 1.02, 17.606], [4.285, 1.788, 19.968], [7.642, 0.521, 23.508], [5.763, 0.277, 19.384], [4.134, 3.332, 23.57], [0.632, 0.519, 23.514], [4.132, 1.897, 22.045], [9.343, 9.542, 17.639], [0.638, 7.145, 22.049], [10.315, 6.13, 16.458], [7.63, 3.331, 23.567], [7.591, 7.007, 19.903], [2.649, 5.334, 14.33], [2.287, 3.001, 18.83], [1.279, 5.334, 17.522], [9.38, 4.481, 23.144], [0.464, 1.61, 19.918], [9.156, 5.51, 19.436], [2.376, 0.484, 21.559], [9.393, 0.382, 19.318], [0.551, 7.812, 15.958], [7.725, 8.326, 18.18], [2.38, 4.48, 23.144], [2.384, 0.952, 19.48], [5.882, 3.012, 21.749], [6.719, 5.358, 16.128], [4.13, 5.772, 23.511], [0.628, 1.894, 22.042], [4.144, 8.58, 23.571], [7.577, 2.925, 18.23], [9.142, 1.697, 17.827], [5.883, 4.482, 23.138], [7.637, 8.581, 23.569], [5.888, 8.264, 21.748], [2.568, 8.334, 19.254], [7.007, 3.498, 15.539], [9.381, 5.741, 21.564], [2.032, 5.057, 19.493], [1.072, 6.95, 19.835], [9.391, 9.733, 23.14], [9.391, 8.262, 21.756], [7.496, 4.405, 19.693], [1.423, 10.43, 15.902], [6.192, 9.673, 17.474], [0.642, 8.577, 23.576], [6.418, 6.78, 17.643], [5.786, 5.728, 19.376], [4.204, 2.983, 18.068], [7.633, 1.897, 22.038], [5.891, 9.73, 23.14], [7.593, 9.683, 19.624], [3.952, 9.808, 19.612], [5.885, 0.488, 21.557], [7.629, 5.773, 23.516], [7.638, 7.148, 22.044], [4.134, 0.521, 23.513], [2.379, 3.009, 21.759], [9.386, 0.487, 21.553], [2.374, 5.736, 21.561], [2.87, 8.447, 17.339], [6.14, 0.91, 15.272], [1.184, 9.826, 19.157], [5.908, 1.778, 18.001], [0.632, 5.77, 23.521], [2.389, 9.73, 23.145], [7.675, 1.675, 19.894], [9.38, 3.015, 21.751], [4.313, 9.607, 15.556], [1.013, 0.028, 13.602], [9.282, 6.946, 17.956], [8.241, 9.187, 13.947], [3.393, 3.86, 16.463], [4.126, 7.038, 19.879], [8.685, 2.761, 12.434], [0.227, 4.328, 19.771], [0.382, 3.063, 17.757], [3.183, 7.592, 15.211], [2.98, 10.11, 16.631], [4.094, 4.561, 19.403], [9.622, 9.899, 14.723], [10.451, 9.467, 16.201], [5.934, 4.316, 17.748], [0.125, 1.733, 12.219], [8.978, 4.435, 17.541], [5.996, 2.455, 14.553]]}, "structure_after_r2SCAN": {"cell_angstrom": [10.5, 10.5, 29.0], "elements": "Si O Si O O O O O O Si O O Si O O O Si O O O Si O O O Si O O O O O Si O Si Si Si Si Si Si O O O O O Si Si O O O Si O O Si O Si Si O O Si O Si O O O O Si O O O O O Si O O O O Hf O O O O Hf O O Hf O Hf Hf O O O O O Hf O Hf O Hf O Hf Hf Hf O Hf O Hf O Hf O Hf O O Hf O O Hf O Hf O O O O O O Hf Hf Hf Hf O O O O Hf O O O O O O O O O Hf O O O Ca O Al O O Ca O Ca Ca Al O O Al O O O Al", "tags": "110101100111101110000000111110101111000111001001001010011001101110010001122221121222121211112112111212122211222112112211121112211222222211112212111111111111111111", "positions_angstrom": [[1.422, 5.458, 13.057], [1.452, 3.977, 12.419], [9.562, 9.841, 6.711], [8.428, 6.269, 15.094], [8.583, 8.67, 6.103], [4.404, 3.407, 14.168], [4.908, 5.96, 15.096], [3.155, 3.699, 8.266], [9.185, 4.072, 6.006], [5.578, 3.6, 11.699], [3.543, 0.537, 9.816], [1.627, 6.578, 11.912], [6.422, 8.269, 9.681], [2.905, 9.26, 7.998], [4.928, 8.786, 9.352], [6.38, 3.671, 10.275], [3.468, 9.452, 9.459], [1.441, 1.63, 7.702], [7.373, 2.01, 6.185], [2.531, 6.176, 7.716], [7.741, 3.559, 6.637], [5.068, 5.57, 7.996], [2.299, 7.861, 5.775], [6.284, 1.317, 8.457], [3.944, 1.256, 11.208], [1.384, 2.873, 10.028], [2.235, 8.776, 13.238], [6.464, 2.82, 12.793], [7.756, 10.615, 12.747], [8.574, 0.166, 7.728], [5.876, 10.168, 15.714], [7.752, 3.458, 8.293], [4.842, 6.297, 11.137], [7.003, 2.495, 9.374], [3.843, 4.703, 14.914], [6.933, 0.258, 11.409], [7.122, 0.737, 7.2], [2.515, 6.272, 6.098], [0.587, 4.054, 7.721], [5.309, 0.495, 11.677], [4.128, 7.421, 12.046], [3.717, 5.707, 10.091], [2.121, 0.061, 5.797], [1.067, 1.28, 6.133], [8.966, 6.294, 13.506], [4.037, 5.784, 5.621], [10.129, 0.573, 5.798], [2.488, 8.74, 10.541], [3.575, 5.255, 8.55], [0.416, 9.106, 7.222], [4.258, 2.831, 11.154], [7.108, 8.424, 6.802], [0.099, 5.862, 13.963], [5.492, 5.781, 6.435], [1.964, 9.177, 6.672], [7.137, 9.425, 10.526], [8.534, 5.09, 12.593], [1.657, 3.068, 8.438], [7.347, 8.009, 8.361], [1.358, 2.544, 11.626], [6.196, 6.881, 10.474], [6.373, 9.893, 6.642], [5.243, 5.103, 12.131], [2.523, 1.387, 12.051], [2.574, 7.923, 11.948], [0.985, 2.749, 5.424], [1.237, 5.369, 5.55], [7.647, 1.538, 10.567], [6.233, 7.219, 6.169], [6.572, 4.59, 6.109], [0.334, 4.105, 6.121], [8.746, 7.828, 13.094], [6.898, 9.066, 15.064], [2.386, 8.709, 21.595], [0.623, 3.775, 23.41], [4.135, 7.595, 21.882], [5.88, 6.189, 21.396], [3.26, 1.398, 17.43], [4.285, 2.204, 19.801], [7.639, 0.968, 23.347], [5.759, 0.672, 19.244], [4.131, 3.779, 23.408], [0.629, 0.966, 23.353], [4.128, 2.344, 21.884], [9.361, 9.881, 17.526], [0.635, 7.592, 21.888], [10.266, 6.414, 16.317], [7.626, 3.778, 23.406], [7.587, 7.423, 19.743], [2.615, 5.533, 14.166], [2.294, 3.403, 18.7], [1.264, 5.7, 17.378], [9.377, 4.928, 22.983], [0.451, 2.034, 19.746], [9.145, 5.904, 19.296], [2.373, 0.932, 21.398], [9.405, 0.767, 19.168], [0.563, 8.077, 15.823], [7.71, 8.707, 18.039], [2.377, 4.927, 22.983], [2.374, 1.365, 19.324], [5.878, 3.46, 21.588], [6.662, 5.699, 15.996], [4.127, 6.219, 23.35], [0.625, 2.342, 21.881], [4.141, 9.027, 23.41], [7.58, 3.298, 18.068], [9.137, 2.055, 17.662], [5.88, 4.929, 22.977], [7.634, 9.028, 23.408], [5.885, 8.712, 21.587], [2.552, 8.752, 19.144], [6.968, 3.792, 15.488], [9.378, 6.188, 21.402], [2.021, 5.457, 19.352], [1.054, 7.369, 19.679], [9.388, 10.18, 22.979], [9.388, 8.71, 21.595], [7.491, 4.812, 19.53], [1.41, 10.698, 15.736], [6.136, 9.999, 17.36], [0.639, 9.025, 23.416], [6.403, 7.141, 17.482], [5.766, 6.132, 19.23], [4.21, 3.372, 17.946], [7.63, 2.344, 21.877], [5.888, 10.177, 22.978], [7.592, 10.094, 19.468], [3.937, 10.23, 19.473], [5.882, 0.935, 21.396], [7.626, 6.22, 23.355], [7.634, 7.595, 21.882], [4.131, 0.968, 23.352], [2.376, 3.456, 21.598], [9.383, 0.935, 21.392], [2.371, 6.184, 21.4], [2.843, 8.823, 17.234], [6.182, 1.13, 15.143], [1.162, 10.243, 19.012], [5.905, 2.145, 17.839], [0.629, 6.217, 23.36], [2.386, 10.178, 22.984], [7.679, 2.093, 19.736], [9.377, 3.462, 21.59], [4.288, 9.882, 15.413], [0.933, 0.089, 13.473], [9.243, 7.299, 17.768], [8.211, 9.335, 13.888], [3.351, 4.216, 16.349], [4.127, 7.463, 19.718], [8.665, 2.905, 12.454], [0.226, 4.736, 19.643], [0.386, 3.422, 17.65], [3.048, 7.831, 15.199], [2.975, 10.462, 16.483], [4.085, 4.973, 19.262], [9.58, 10.068, 14.648], [10.465, 9.728, 16.113], [5.91, 4.694, 17.623], [0.054, 1.818, 12.164], [9.003, 4.792, 17.404], [5.988, 2.704, 14.523]]}, "run_times": ["melt and quench of 2 cells with the learned potential PET-MAD, 64 runs (162 atoms): 1,917 to 4,628 s each on 4 vCPUs (AMD EPYC, Intel Xeon).", "r²SCAN relaxation, 128 runs (162 atoms): 103 to 1,247 s each on 16 vCPUs (AMD EPYC, Intel Xeon).", "HSE06 single point, 4 runs (162 atoms): 404 to 486 s each on 16 vCPUs (AMD EPYC)."]}